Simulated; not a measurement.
{"series": "ZnO with n Ce on cation sites and n cation vacancies, in a cell of 48 formula units, stress-free", "what_changes": "the number n", "about": "These values are gathered from the members' own records, and the series may have further members that aren't given here. A pair of members is compared in the methods that have both. The methods disagree on it if two put it in opposite orders, each by more than any stated margin, and it's otherwise too close to tell if one is within that margin. Signs are counted likewise. A percentage is null where the mean size is within the margin. Agreement between methods doesn't show that they're right.", "quantities": [{"quantity": "the rock salt phase's energy over the wurtzite phase's, in meV per formula unit", "methods_and_checks": ["DFT, from structures that the learned potential PET-MAD proposed. Each semilocal functional has its own relaxations, and any other method is a single point on those of r²SCAN+rVV10. Rock salt's cations are always quasi-random. The nearest checks against measurements follow, for r²SCAN+rVV10. The dopant's share past which rock salt is lower than wurtzite, against where it first appears in films: 33% off on 4 values (mark 25%). This missed our marks. It's 49% against 35 to 40% in AlScN, 37% against 58% in ZnMgO, and 19% against 30% in AlCrN."], "members": [{"member": "n = 0 (Zn48O48)", "r²SCAN+rVV10": 151.7, "r²SCAN": 205.9, "PBEsol": 224.2, "LDA": 216.7, "HSE06": 263.4, "RPA@r²SCAN": 161.8}, {"member": "n = 1 (Zn46CeO48)", "r²SCAN+rVV10": 128.4, "r²SCAN": 179.3, "PBEsol": 193.4, "LDA": 185.6, "HSE06": 231.0}, {"member": "n = 2 (Zn44Ce2O48)", "r²SCAN+rVV10": 120.3, "r²SCAN": 168.8, "PBEsol": 179.7, "LDA": 172.4, "HSE06": 217.8}], "agreement": {"margin": 2.0, "all methods": {"on_each_member's_sign": {"agree": 3, "disagree": 0}, "on_each_pair's_order": {"agree": 3, "disagree": 0}}, "r²SCAN against r²SCAN+rVV10": {"on_each_member's_sign": {"agree": 3, "disagree": 0}, "on_each_pair's_order": {"agree": 3, "disagree": 0}, "mean_difference": 51.2, "mean_absolute_difference_as_percent_of_the_mean_size": 38.4, "mean_absolute_difference_in_changes_between_members_as_percent_of_their_mean_size": 18.2}, "PBEsol against r²SCAN+rVV10": {"on_each_member's_sign": {"agree": 3, "disagree": 0}, "on_each_pair's_order": {"agree": 3, "disagree": 0}, "mean_difference": 65.6, "mean_absolute_difference_as_percent_of_the_mean_size": 49.2, "mean_absolute_difference_in_changes_between_members_as_percent_of_their_mean_size": 41.7}, "LDA against r²SCAN+rVV10": {"on_each_member's_sign": {"agree": 3, "disagree": 0}, "on_each_pair's_order": {"agree": 3, "disagree": 0}, "mean_difference": 58.1, "mean_absolute_difference_as_percent_of_the_mean_size": 43.5, "mean_absolute_difference_in_changes_between_members_as_percent_of_their_mean_size": 41.1}, "HSE06 against r²SCAN+rVV10": {"on_each_member's_sign": {"agree": 3, "disagree": 0}, "on_each_pair's_order": {"agree": 3, "disagree": 0}, "mean_difference": 104.0, "mean_absolute_difference_as_percent_of_the_mean_size": 77.9, "mean_absolute_difference_in_changes_between_members_as_percent_of_their_mean_size": 45.2}}}, {"quantity": "the wurtzite phase's gap, in eV", "methods_and_checks": ["DFT, from structures that the learned potential PET-MAD proposed. Each semilocal functional has its own relaxations, and any other method is a single point on those of r²SCAN+rVV10. The gap counts a defect's level. The nearest checks against measurements follow. The HSE06 gap, against AlScN, AlBN, AlYN and ZnMgO films: 12% off on 13 values (mark 10%); the changes are 39% off; 7 of 8 go the right way. This missed our marks."], "members": [{"member": "n = 0 (Zn48O48)", "r²SCAN+rVV10": 1.21, "r²SCAN": 1.26, "PBEsol": 0.72, "LDA": 0.81, "HSE06": 2.57, "G₀W₀@r²SCAN": 3.09}, {"member": "n = 1 (Zn46CeO48)", "r²SCAN+rVV10": 1.21, "r²SCAN": 1.2, "PBEsol": 0.78, "LDA": 0.87, "HSE06": 2.56}, {"member": "n = 2 (Zn44Ce2O48)", "r²SCAN+rVV10": 1.36, "r²SCAN": 1.34, "PBEsol": 0.94, "LDA": 1.04, "HSE06": 2.72}], "agreement": {"margin": 0.03, "all methods": {"on_each_member's_sign": {"agree": 3, "disagree": 0}, "on_each_pair's_order": {"agree": 2, "disagree": 1}}, "r²SCAN against r²SCAN+rVV10": {"on_each_member's_sign": {"agree": 3, "disagree": 0}, "on_each_pair's_order": {"agree": 2, "disagree": 0, "too_close_to_tell": 1}, "mean_difference": 0.00667, "mean_absolute_difference_as_percent_of_the_mean_size": 2.1, "mean_absolute_difference_in_changes_between_members_as_percent_of_their_mean_size": 46.7}, "PBEsol against r²SCAN+rVV10": {"on_each_member's_sign": {"agree": 3, "disagree": 0}, "on_each_pair's_order": {"agree": 2, "disagree": 0, "too_close_to_tell": 1}, "mean_difference": -0.447, "mean_absolute_difference_as_percent_of_the_mean_size": 35.4, "mean_absolute_difference_in_changes_between_members_as_percent_of_their_mean_size": 46.7}, "LDA against r²SCAN+rVV10": {"on_each_member's_sign": {"agree": 3, "disagree": 0}, "on_each_pair's_order": {"agree": 2, "disagree": 0, "too_close_to_tell": 1}, "mean_difference": -0.353, "mean_absolute_difference_as_percent_of_the_mean_size": 28.0, "mean_absolute_difference_in_changes_between_members_as_percent_of_their_mean_size": 53.3}, "HSE06 against r²SCAN+rVV10": {"on_each_member's_sign": {"agree": 3, "disagree": 0}, "on_each_pair's_order": {"agree": 2, "disagree": 0, "too_close_to_tell": 1}, "mean_difference": 1.36, "mean_absolute_difference_as_percent_of_the_mean_size": 107.7, "mean_absolute_difference_in_changes_between_members_as_percent_of_their_mean_size": 6.7}}}, {"quantity": "the barrier to uniform reversal by the layered hexagonal structure, in meV per formula unit", "methods_and_checks": ["DFT, from structures that the learned potential PET-MAD proposed. Each semilocal functional has its own relaxations, and any other method is a single point on those of r²SCAN+rVV10. A barrier is its top over the starting state, so it leaves out the larger climb from any lower structure on the way. Barriers have no measured values. The nearest checks against measurements follow, for r²SCAN+rVV10. The steepest slope of a uniform reversal's energy against its polarisation, in stress-free cells, against alloy films' coercive fields: 4.0 times as large on 9 values (mark 50%). This missed our marks. In clamped AlScN it's 6 times. Films switch by nuclei and moving walls. That slope's relative changes, against those of coercive fields: the changes are 39% off; 12 of 14 go the right way. This met our marks."], "members": [{"member": "n = 0 (Zn48O48)", "r²SCAN+rVV10": 107.6, "r²SCAN": 118.8, "PBEsol": 121.7, "LDA": 124.4, "HSE06": 131.2, "RPA@r²SCAN": 106.7}, {"member": "n = 1 (Zn46CeO48)", "r²SCAN+rVV10": 110.1, "r²SCAN": 117.7, "PBEsol": 118.6, "LDA": 125.4, "HSE06": 134.5}, {"member": "n = 2 (Zn44Ce2O48)", "note": "Its own record lists a doubt. On the route by the layered hexagonal structure, in r²SCAN+rVV10, r²SCAN, PBEsol and LDA, an atom ends on another site than its own, as when it fills a vacancy. That hop is part of the route's energies and of the charge that it moves.", "r²SCAN+rVV10": 116.4, "r²SCAN": 125.5, "PBEsol": 126.9, "LDA": 130.4, "HSE06": 135.6}], "agreement": {"margin": 2.0, "all methods": {"on_each_member's_sign": {"agree": 3, "disagree": 0}, "on_each_pair's_order": {"agree": 1, "disagree": 1, "too_close_to_tell": 1}}, "r²SCAN against r²SCAN+rVV10": {"on_each_member's_sign": {"agree": 3, "disagree": 0}, "on_each_pair's_order": {"agree": 2, "disagree": 0, "too_close_to_tell": 1}, "mean_difference": 9.3, "mean_absolute_difference_as_percent_of_the_mean_size": 8.4, "mean_absolute_difference_in_changes_between_members_as_percent_of_their_mean_size": 40.9}, "PBEsol against r²SCAN+rVV10": {"on_each_member's_sign": {"agree": 3, "disagree": 0}, "on_each_pair's_order": {"agree": 2, "disagree": 1}, "mean_difference": 11.0, "mean_absolute_difference_as_percent_of_the_mean_size": 9.9, "mean_absolute_difference_in_changes_between_members_as_percent_of_their_mean_size": 63.6}, "LDA against r²SCAN+rVV10": {"on_each_member's_sign": {"agree": 3, "disagree": 0}, "on_each_pair's_order": {"agree": 2, "disagree": 0, "too_close_to_tell": 1}, "mean_difference": 15.4, "mean_absolute_difference_as_percent_of_the_mean_size": 13.8, "mean_absolute_difference_in_changes_between_members_as_percent_of_their_mean_size": 31.8}, "HSE06 against r²SCAN+rVV10": {"on_each_member's_sign": {"agree": 3, "disagree": 0}, "on_each_pair's_order": {"agree": 2, "disagree": 0, "too_close_to_tell": 1}, "mean_difference": 22.4, "mean_absolute_difference_as_percent_of_the_mean_size": 20.1, "mean_absolute_difference_in_changes_between_members_as_percent_of_their_mean_size": 59.1}}}, {"quantity": "the barrier on the lowest free path found, in meV per formula unit", "methods_and_checks": ["DFT, from structures that the learned potential PET-MAD proposed. Each semilocal functional has its own relaxations, and any other method is a single point on those of r²SCAN+rVV10. A barrier is its top over the starting state, so it leaves out the larger climb from any lower structure on the way. On a free path the rows of atoms needn't reverse in step, so its barrier depends on the cell's size. The main method is r²SCAN+rVV10. The other methods have only the saddle that is highest in the main one. Barriers have no measured values. The nearest checks against measurements follow, for r²SCAN+rVV10. The steepest slope of a uniform reversal's energy against its polarisation, in stress-free cells, against alloy films' coercive fields: 4.0 times as large on 9 values (mark 50%). This missed our marks. In clamped AlScN it's 6 times. Films switch by nuclei and moving walls. That slope's relative changes, against those of coercive fields: the changes are 39% off; 12 of 14 go the right way. This met our marks."], "members": [{"member": "n = 0 (Zn48O48)", "r²SCAN+rVV10": 66.9, "r²SCAN": 61.9, "PBEsol": 59.8, "LDA": 67.2, "HSE06": 55.7}, {"member": "n = 1 (Zn46CeO48)", "r²SCAN+rVV10": 60.7, "r²SCAN": 54.9, "PBEsol": 52.9, "LDA": 60.4, "HSE06": 47.4}, {"member": "n = 2 (Zn44Ce2O48)", "note": "The free path began as the route by the layered hexagonal structure. Its own record lists a doubt. On the route by the layered hexagonal structure, in r²SCAN+rVV10, r²SCAN, PBEsol and LDA, an atom ends on another site than its own, as when it fills a vacancy. That hop is part of the route's energies and of the charge that it moves.", "r²SCAN+rVV10": 61.1, "r²SCAN": 55.3, "PBEsol": 53.1, "LDA": 60.4, "HSE06": 48.4}], "agreement": {"margin": 2.0, "all methods": {"on_each_member's_sign": {"agree": 3, "disagree": 0}, "on_each_pair's_order": {"agree": 2, "disagree": 0, "too_close_to_tell": 1}}, "r²SCAN against r²SCAN+rVV10": {"on_each_member's_sign": {"agree": 3, "disagree": 0}, "on_each_pair's_order": {"agree": 2, "disagree": 0, "too_close_to_tell": 1}, "mean_difference": -5.53, "mean_absolute_difference_as_percent_of_the_mean_size": 8.8, "mean_absolute_difference_in_changes_between_members_as_percent_of_their_mean_size": 12.9}, "PBEsol against r²SCAN+rVV10": {"on_each_member's_sign": {"agree": 3, "disagree": 0}, "on_each_pair's_order": {"agree": 2, "disagree": 0, "too_close_to_tell": 1}, "mean_difference": -7.63, "mean_absolute_difference_as_percent_of_the_mean_size": 12.1, "mean_absolute_difference_in_changes_between_members_as_percent_of_their_mean_size": 14.5}, "LDA against r²SCAN+rVV10": {"on_each_member's_sign": {"agree": 3, "disagree": 0}, "on_each_pair's_order": {"agree": 2, "disagree": 0, "too_close_to_tell": 1}, "mean_difference": -0.233, "mean_absolute_difference_as_percent_of_the_mean_size": 0.7, "mean_absolute_difference_in_changes_between_members_as_percent_of_their_mean_size": 16.1}, "HSE06 against r²SCAN+rVV10": {"on_each_member's_sign": {"agree": 3, "disagree": 0}, "on_each_pair's_order": {"agree": 2, "disagree": 0, "too_close_to_tell": 1}, "mean_difference": -12.4, "mean_absolute_difference_as_percent_of_the_mean_size": 19.7, "mean_absolute_difference_in_changes_between_members_as_percent_of_their_mean_size": 33.9}}}, {"quantity": "the polarisation that reverses by the layered hexagonal structure, in μC/cm²", "methods_and_checks": ["DFT, from structures that the learned potential PET-MAD proposed. Each semilocal functional has its own relaxations, and any other method is a single point on those of r²SCAN+rVV10. The nearest checks against measurements follow, for r²SCAN+rVV10. The polarisation, against the remanent one of AlScN, AlBN, AlYN, AlGdN, GaScN and ZnMgO films: 7% off on 15 values (mark 10%); the changes are 37% off; 6 of 6 go the right way. This met our marks."], "members": [{"member": "n = 0 (Zn48O48)", "r²SCAN+rVV10": 85.4, "r²SCAN": 84.9, "PBEsol": 85.6, "LDA": 88.3}, {"member": "n = 1 (Zn46CeO48)", "r²SCAN+rVV10": 88.6, "r²SCAN": 88.0, "PBEsol": 88.9, "LDA": 91.5}, {"member": "n = 2 (Zn44Ce2O48)", "note": "Its own record lists a doubt. On the route by the layered hexagonal structure, in r²SCAN+rVV10, r²SCAN, PBEsol and LDA, an atom ends on another site than its own, as when it fills a vacancy. That hop is part of the route's energies and of the charge that it moves.", "r²SCAN+rVV10": 88.6, "r²SCAN": 87.8, "PBEsol": 88.8, "LDA": 91.4}], "agreement": {"margin": 0.3, "all methods": {"on_each_member's_sign": {"agree": 3, "disagree": 0}, "on_each_pair's_order": {"agree": 2, "disagree": 0, "too_close_to_tell": 1}}, "r²SCAN against r²SCAN+rVV10": {"on_each_member's_sign": {"agree": 3, "disagree": 0}, "on_each_pair's_order": {"agree": 2, "disagree": 0, "too_close_to_tell": 1}, "mean_difference": -0.633, "mean_absolute_difference_as_percent_of_the_mean_size": 0.7, "mean_absolute_difference_in_changes_between_members_as_percent_of_their_mean_size": 9.4}, "PBEsol against r²SCAN+rVV10": {"on_each_member's_sign": {"agree": 3, "disagree": 0}, "on_each_pair's_order": {"agree": 2, "disagree": 0, "too_close_to_tell": 1}, "mean_difference": 0.233, "mean_absolute_difference_as_percent_of_the_mean_size": 0.3, "mean_absolute_difference_in_changes_between_members_as_percent_of_their_mean_size": 3.1}, "LDA against r²SCAN+rVV10": {"on_each_member's_sign": {"agree": 3, "disagree": 0}, "on_each_pair's_order": {"agree": 2, "disagree": 0, "too_close_to_tell": 1}, "mean_difference": 2.87, "mean_absolute_difference_as_percent_of_the_mean_size": 3.3, "mean_absolute_difference_in_changes_between_members_as_percent_of_their_mean_size": 3.1}}}]}